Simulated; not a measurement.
{"formula": "RbPrS2", "space_group": "R-3m", "property": "electric field gradients and quadrupole couplings", "method": {"name": "r²SCAN+rVV10", "program": "our DFT code", "known_error": "In our tests on 74 crystals, 83 quadrupole couplings of various elements lay typically 10% from the measured ones, and within 25% four times in five, though small ones can be far off."}, "notes": ["The gradients are for atoms at rest. Vzz is the tensor's principal value of largest size. A coupling is the size of eQVzz/h, for the isotope's tabulated quadrupole moment Q (Stone, IAEA, INDC(NDS)-0833, 2021).", "Any hyperfine field from the 4f moments of Pr is left out.", "The remaining notes are on the crystal's structure and ground state.", "Pr is calculated as trivalent, with its 4f electrons held in the core, so their moment and levels are left out. Its PAW file is pslibrary's, regenerated with an added f projector that was set by agreement with VASP.", "The gap in r²SCAN+rVV10 is usually too narrow, but the 4f levels that are left out, above all Pr's and Tb's, can really lie inside a wide gap, and make the real one narrower still."], "structure": {"cell": {"a": 4.229, "c": 22.899}, "sites": [["Rb", "3a", 0, 0, 0], ["Pr", "3b", 0, 0, 0.5], ["S", "6c", 0, 0, 0.2339]], "relaxed_in": "r²SCAN+rVV10", "starting_structure": "a measured one from the Crystallography Open Database"}, "values": {"sites": {"Rb": {"Vzz_1e21_V_per_m2": -4.98, "asymmetry": 0.0, "Vzz_axis": "along c", "isotope": "87Rb", "quadrupole_coupling_size_MHz": 16.1, "highest_NQR_line_MHz": 8.03}, "Pr": {"Vzz_1e21_V_per_m2": null}, "S": {"Vzz_1e21_V_per_m2": 0.083, "asymmetry": 0.0, "isotope": "33S", "quadrupole_coupling_size_MHz": 0.139, "highest_NQR_line_MHz": 0.069}}}, "ground_state": {"method": "r²SCAN+rVV10", "program": "our DFT code", "energy_above_hull_meV_per_atom": 0, "magnetic_order_without_4f_moments": "none"}, "notes_on_the_results": {"notes": ["In 10²¹ V/m², Vzz comes out as +4.52 (asymmetry 0.00) at Pr. That isn't given as a value, since the 4f electrons are frozen as a round shell, which leaves out their own gradient."]}, "run_times": {"this_property": ["Our DFT code, r²SCAN+rVV10 single point with electric field gradients (4 atoms, 392 k-points): 8 s on 4 vCPUs (AMD EPYC)."]}}